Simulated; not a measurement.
{"formula": "Ba2InNpS6", "space_group": "P2_1/c", "property": "electric field gradients and quadrupole couplings", "method": {"name": "r²SCAN+rVV10", "program": "dft", "known_error": "In our tests on 74 crystals, none a known magnet or with a U, 83 quadrupole couplings lay typically 10% from the measured ones, but small ones can be far off, and in four salts with nearly degenerate d orbitals Fe's Mössbauer splittings were mostly 1.6 to 3 times too large."}, "notes": ["The gradients are for atoms at rest. Vzz is the tensor's principal value of largest size. A coupling is the size of eQVzz/h, for the isotope's tabulated quadrupole moment Q (Stone, IAEA, INDC(NDS)-0833, 2021). A site's number counts its element's sites in the structure's order.", "Spin–orbit coupling is left out, which can move the gradients at and beside In and Np. In our tests it moved some heavy elements' by next to nothing, and Bi's in Bi₂Se₃ by over half.", "The gradients are those of the magnetic state, whose order, uneven filling of the orbitals or slight distortion can give a site a gradient or an asymmetry that the structure's symmetry forbids. Where it makes a site's atoms differ, the largest is given. An NQR line leaves out the hyperfine field of that order, which would split it.", "The remaining notes are on the crystal's structure and ground state.", "A partly filled 5f shell has several states in r²SCAN, and a calculation can end in one that is up to 0.1 eV per atom above the lowest, with another gap and another ranking of the magnetic orders.", "The ground state's moments on neptunium are the spins alone, without the orbital moments that spin–orbit coupling brings. The real moments on neptunium, and their order, may be quite different, or they may vanish.", "r²SCAN puts the filled 5f levels of neptunium too high and the empty ones too low, so the real gap may be much wider than r²SCAN's.", "With spin–orbit coupling a gap in r²SCAN+rVV10 is usually too narrow, so it needn't be nearer the real one than the gap without.", "r²SCAN+rVV10 can choose the wrong magnetic order, or give one to a crystal that really has none."], "caution": "Some of these results are doubtful; see the notes after them.", "structure": {"cell": {"a": 7.059, "b": 7.274, "c": 12.315, "beta": 124.64}, "sites": [["Ba", "4e", 0.2327, 0.0594, 0.7485], ["In", "2a", 0, 0, 0], ["Np", "2d", 0.5, 0, 0.5], ["S", "4e", 0.1668, 0.2031, 0.4615], ["S", "4e", 0.2606, 0.7057, 0.4626], ["S", "4e", 0.3242, 0.0083, 0.25]], "relaxed_in": "r²SCAN+rVV10", "starting_structure": "a calculated one from the Alexandria database"}, "values": {"sites": {"Ba": {"Vzz_1e21_V_per_m2": -4.09, "asymmetry": 0.85, "isotope": "137Ba", "quadrupole_coupling_size_MHz": 23.4, "highest_NQR_line_MHz": 13.0}, "In": {"Vzz_1e21_V_per_m2": 1.92, "asymmetry": 0.36, "Vzz_axis": "towards a neighbouring S", "isotope": "115In", "quadrupole_coupling_size_MHz": 35.8, "highest_NQR_line_MHz": 5.91}, "Np": {"Vzz_1e21_V_per_m2": null}, "S1": {"Vzz_1e21_V_per_m2": 5.01, "asymmetry": 0.23, "isotope": "33S", "quadrupole_coupling_size_MHz": 8.4, "highest_NQR_line_MHz": 4.24}, "S2": {"Vzz_1e21_V_per_m2": 5.62, "asymmetry": 0.25, "isotope": "33S", "quadrupole_coupling_size_MHz": 9.43, "highest_NQR_line_MHz": 4.76}, "S3": {"Vzz_1e21_V_per_m2": 5.61, "asymmetry": 0.14, "isotope": "33S", "quadrupole_coupling_size_MHz": 9.41, "highest_NQR_line_MHz": 4.72}}}, "ground_state": {"method": "r²SCAN+rVV10", "program": "dft", "energy_above_hull_meV_per_atom": 65, "magnetic_order": "ferromagnetic"}, "notes_on_the_results": {"notes": ["In 10²¹ V/m², Vzz comes out as +4.96 (asymmetry 0.51) at Np. That isn't given as a value, since the f shell may be partly filled, and this calculation can't be relied on for which of its orbitals are filled.", "By Löwdin's projections, In's p orbital along the axis of Vzz holds 0.53 electrons, and the two across it 0.54 each on average. These counts move charge from anions to cations, so they compare only between sites with like neighbours, and to about 0.03 electron. In our tests an imbalance of under 0.2 electron followed the gradient poorly.", "Where the asymmetry is near 1, Vzz's sign and axis say little."]}, "run_times": {"this_property": ["r²SCAN+rVV10 single point with electric field gradients (20 atoms, 128 k-points, spin-polarised): 2.1 min on 16 vCPUs (Intel Xeon).", "r²SCAN+rVV10 single point (20 atoms, 128 k-points, spin-polarised): 3.5 min on 16 vCPUs (Intel Xeon).", "Together these used 89 vCPU-minutes."]}}